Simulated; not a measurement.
{"material": "amorphous SiO₂/largely crystalline HfO₂ with an oxide layer of 75% Eu and 25% U", "family": "dipole layers between amorphous silica and largely crystalline hafnia", "design": {"dopant": "Eu", "codopant": "U", "share": 25}, "added_cations_1e14_per_cm2": {"Eu": 5.44, "U": 1.81}, "method": "Learned potentials made this structure. NEP89 quenched the two films, and PET-MAD relaxed them, and then, with every mass set to 25 u, melted the middle of the stack at 5000 K, held it at 3200 K for 4.5 ps, cooled it to 1400 K in 9 ps and then to 100 K, and relaxed it. r²SCAN in VASP at 420 eV (PAW, Γ point, dipole correction) then relaxed it for up to 12 steps, towards 0.12 eV/Å. Atoms tagged 0 stayed where the potentials put them, and those tagged 2 moved as one body. A threshold shift is the vacuum step of a blank, which is the same stack with a layer of HfO₂, less this stack's. The learned potential is poor for open 4f shells, so it melted Y in place of Eu, and only the DFT relaxation tells the two apart. There Eu is trivalent, with its 4f electrons held in the core, so their levels are left out of the gap. Our DFT code has no PAW file of Eu, Gd or Yb with 4f in the core, so VASP calculated these cells. The undoped ones are our DFT code's.", "check_against_measurements": "This method missed its check: for six elements, differences between mean shifts were 0.32 V off, where 0.25 was allowed and predicting no change gives 0.44. That supports a large change's direction, and not its size. The other quantities are unchecked. No measured shift was compared for Eu. No measured shift was compared for U.", "limits": "There is no silicon channel, gate metal or fixed charge, and the layer was put at the interface by hand. The potentials have no explicit long-range electrostatics. PET-MAD's energies favour large dipoles more than r²SCAN's do, so it probably exaggerates differences between layers. The slab's free faces can set its gap. The melt's height is fixed by an assumed volume for each oxide, which the added thickness mostly repeats.", "note": "This is one small glass. Its step scatters from glass to glass by 0.6 to 1.2 V, depending on the layer, so only the mean of many is a prediction. A state's shares are of its weight inside VASP's PAW spheres, and another division would give other shares.", "zero_of_the_shifts": "The blank only adds HfO₂ to HfO₂, which should shift nothing, yet its vacuum step lies 0.26 ± 0.05 V from that of the stack with no layer, for an unknown cause. So the zero of these shifts is unsure by about that much, and those from the blank were mostly more negative than the measured ones.", "threshold_shift_of_all_cells_V": {"mean": -0.337, "standard_error": 0.071, "cells": 123, "mean_from_the_stack_with_no_layer": -0.099}, "r2SCAN": {"vacuum_step_hafnia_less_silica_eV": -0.376, "slab_gap_eV": 1.902, "highest_filled_state_shares": {"Si": 0.0, "O": 0.95, "Hf": 0.05, "Eu": 0.0, "U": 0.0}, "lowest_empty_state_shares": {"Si": 0.0, "O": 0.07, "Hf": 0.01, "Eu": 0.01, "U": 0.91}, "threshold_shift_V": -1.251, "largest_force_left_eV_per_angstrom": 0.236, "dopants": {"Eu": {"effective_coordination_number": 5.73, "oxygen_bond_angstrom": 2.306, "share_of_its_oxygens_on_Si": 0.34, "share_of_its_oxygens_on_Hf": 0.59}, "U": {"effective_coordination_number": 4.83, "oxygen_bond_angstrom": 2.029, "share_of_its_oxygens_on_Si": 0.0, "share_of_its_oxygens_on_Hf": 0.6}}, "Si_O_Si_bridges": 44, "oxygens_on_one_Si": 8, "O_O_bonds": 0}, "structure_from_the_learned_potentials": {"cell_angstrom": [10.5, 10.5, 30.0], "elements": "Si Si O O Si O O Si O Si Si Si O O O O Si Si O O O O Si O O O O O Si O Si O O O O O Si O Si O Si O O O O O O O O O Si O Si Si Si Si O Si O O O O O Si Si O O O O O O Si O O O O O O Hf O O O O O Hf O O Hf O Hf O O Hf O O O Hf Hf O Hf Hf O O Hf O O O O Hf Hf O Hf Hf Hf O O O O Hf O O O O O O O Hf O Hf Hf O O Hf O O O O Hf Hf Hf O Hf O O O Eu O O O Eu O O Eu O O O U O Eu O O Eu Eu O O U O", "tags": "10011110111001011101001010100101101010011100011111101000111000010011101011221221211222222111112112122221121222212121111222111111212221212121112211111111111111111111111", "positions_angstrom": [[8.181, 6.624, 14.224], [10.06, 7.42, 6.512], [2.42, 7.739, 7.65], [3.472, 8.163, 10.033], [2.5, 9.439, 13.406], [0.614, 3.318, 9.755], [6.442, 5.597, 10.357], [6.4, 3.985, 7.058], [5.509, 9.646, 10.574], [2.762, 1.493, 12.154], [7.878, 2.293, 11.803], [7.18, 6.887, 6.206], [9.618, 8.591, 7.564], [4.016, 9.135, 12.655], [2.889, 2.609, 8.574], [0.547, 9.535, 10.058], [0.362, 3.236, 11.357], [7.582, 4.611, 9.814], [6.654, 5.325, 6.116], [7.656, 8.168, 13.86], [2.307, 5.9, 5.855], [6.117, 7.909, 5.475], [5.061, 5.471, 11.175], [0.992, 3.598, 7.049], [4.124, 4.576, 10.166], [8.722, 7.001, 5.646], [10.332, 7.259, 11.088], [6.251, 1.048, 8.622], [8.091, 9.01, 7.929], [3.935, 6.063, 15.022], [3.432, 8.661, 8.501], [2.289, 0.811, 10.746], [0.262, 4.753, 11.941], [0.709, 1.144, 8.496], [7.4, 3.246, 10.603], [4.889, 4.062, 7.628], [9.66, 5.885, 11.526], [2.571, 5.163, 8.329], [4.986, 8.916, 6.1], [1.42, 8.763, 12.438], [1.57, 0.134, 9.463], [7.119, 2.706, 13.164], [0.806, 8.001, 5.608], [0.138, 6.085, 7.273], [6.625, 2.439, 6.477], [7.818, 0.204, 13.944], [7.257, 0.872, 11.239], [8.656, 5.997, 12.778], [2.598, 4.282, 17.112], [8.982, 5.307, 10.174], [4.521, 8.527, 11.2], [2.778, 10.134, 8.493], [0.144, 8.796, 11.45], [1.266, 2.675, 8.383], [3.678, 4.028, 8.695], [6.469, 0.862, 6.998], [5.06, 7.078, 11.676], [8.774, 9.462, 13.737], [4.313, 1.723, 12.351], [7.447, 4.266, 8.258], [7.717, 10.283, 6.941], [4.834, 8.659, 7.706], [3.55, 8.438, 5.414], [6.688, 0.092, 9.938], [1.484, 5.181, 7.103], [7.299, 7.582, 7.691], [1.74, 2.817, 12.178], [7.827, 9.55, 9.419], [5.003, 9.741, 15.254], [5.354, 0.035, 6.073], [6.745, 5.965, 14.602], [2.321, 7.546, 6.036], [5.17, 9.868, 18.478], [10.01, 9.183, 14.708], [3.659, 4.316, 24.535], [6.105, 7.81, 24.583], [7.785, 0.808, 20.913], [6.424, 6.058, 22.771], [7.541, 0.81, 23.051], [10.36, 7.824, 20.702], [3.704, 6.055, 22.575], [0.152, 9.556, 18.87], [5.056, 7.851, 20.408], [8.958, 9.558, 22.574], [7.542, 4.309, 23.057], [8.912, 7.81, 24.532], [3.658, 0.811, 24.526], [2.293, 7.807, 23.053], [6.1, 0.806, 24.576], [1.334, 7.836, 19.221], [7.764, 2.542, 18.954], [10.228, 4.332, 20.575], [9.165, 9.503, 20.429], [7.799, 5.893, 18.888], [8.906, 0.812, 24.527], [2.689, 2.351, 18.894], [3.979, 9.575, 20.425], [10.206, 6.058, 24.16], [2.565, 7.863, 20.901], [2.293, 4.309, 23.057], [4.958, 9.556, 24.154], [6.423, 2.56, 22.769], [1.178, 9.559, 22.773], [9.226, 2.559, 20.429], [4.817, 4.746, 12.595], [6.104, 4.305, 24.586], [7.838, 7.814, 20.831], [8.952, 2.563, 22.575], [4.955, 6.057, 24.162], [2.29, 0.81, 23.055], [3.703, 2.566, 22.576], [9.211, 6.11, 20.37], [7.544, 7.808, 23.056], [3.933, 2.553, 20.477], [1.174, 6.058, 22.766], [3.311, 3.455, 14.608], [5.41, 2.072, 15.501], [7.8, 9.7, 18.887], [1.222, 0.774, 19.338], [8.91, 4.316, 24.532], [3.706, 9.556, 22.57], [1.173, 2.559, 22.765], [2.55, 0.798, 20.933], [5.134, 4.252, 20.696], [2.726, 6.142, 18.989], [2.613, 4.268, 20.881], [3.772, 9.365, 16.869], [2.536, 6.307, 12.369], [10.205, 9.557, 24.162], [4.015, 6.032, 20.503], [0.855, 7.806, 24.582], [0.849, 0.81, 24.584], [4.955, 2.558, 24.161], [5.096, 4.323, 16.65], [0.853, 4.306, 24.583], [7.757, 4.27, 20.923], [3.662, 7.809, 24.525], [6.582, 0.818, 19.263], [10.204, 2.559, 24.159], [6.596, 4.268, 19.274], [0.116, 6.265, 18.745], [3.817, 6.016, 17.142], [6.429, 9.557, 22.763], [8.952, 6.06, 22.574], [2.276, 0.532, 13.392], [0.618, 7.58, 15.575], [9.366, 9.442, 12.182], [5.198, 5.813, 18.734], [1.223, 5.624, 14.742], [5.262, 7.699, 14.501], [2.315, 7.761, 17.154], [5.045, 7.677, 16.842], [6.545, 7.802, 18.8], [2.67, 9.644, 18.873], [9.209, 6.573, 15.407], [2.566, 8.774, 14.857], [3.919, 2.663, 16.807], [5.117, 0.797, 20.682], [5.774, 0.743, 13.785], [0.084, 2.374, 18.848], [9.537, 2.376, 11.777], [5.812, 4.036, 14.399], [1.285, 4.299, 19.008], [10.314, 0.766, 20.779], [3.112, 0.861, 16.684], [2.613, 4.942, 13.556], [5.266, 2.516, 18.723]]}, "structure_after_r2SCAN": {"cell_angstrom": [10.5, 10.5, 30.0], "elements": "Si Si O O Si O O Si O Si Si Si O O O O Si Si O O O O Si O O O O O Si O Si O O O O O Si O Si O Si O O O O O O O O O Si O Si Si Si Si O Si O O O O O Si Si O O O O O O Si O O O O O O Hf O O O O O Hf O O Hf O Hf O O Hf O O O Hf Hf O Hf Hf O O Hf O O O O Hf Hf O Hf Hf Hf O O O O Hf O O O O O O O Hf O Hf Hf O O Hf O O O O Hf Hf Hf O Hf O O O Eu O O O Eu O O Eu O O O U O Eu O O Eu Eu O O U O", "tags": "10011110111001011101001010100101101010011100011111101000111000010011101011221221211222222111112112122221121222212121111222111111212221212121112211111111111111111111111", "positions_angstrom": [[8.273, 6.617, 14.104], [10.06, 7.42, 6.512], [2.42, 7.739, 7.65], [3.484, 8.144, 10.02], [2.598, 9.424, 13.385], [0.64, 3.303, 9.764], [6.558, 5.377, 10.475], [6.4, 3.985, 7.058], [5.531, 9.646, 10.541], [2.883, 1.472, 12.104], [8.095, 2.183, 11.78], [7.18, 6.887, 6.206], [9.618, 8.591, 7.564], [4.097, 9.099, 12.601], [2.889, 2.609, 8.574], [0.578, 9.508, 10.007], [0.463, 3.159, 11.37], [7.743, 4.545, 9.798], [6.654, 5.325, 6.116], [7.745, 8.182, 13.837], [2.307, 5.9, 5.855], [6.117, 7.909, 5.475], [5.117, 5.426, 11.154], [0.992, 3.598, 7.049], [4.146, 4.597, 10.14], [8.722, 7.001, 5.646], [10.614, 7.179, 11.006], [6.251, 1.048, 8.622], [8.091, 9.01, 7.929], [4.047, 5.864, 14.944], [3.432, 8.661, 8.501], [2.298, 0.789, 10.739], [0.281, 4.673, 11.924], [0.709, 1.144, 8.496], [7.852, 3.125, 10.494], [4.889, 4.062, 7.628], [9.802, 5.879, 11.417], [2.571, 5.163, 8.329], [4.986, 8.916, 6.1], [1.522, 8.813, 12.386], [1.574, 0.136, 9.452], [7.281, 2.685, 13.067], [0.806, 8.001, 5.608], [0.138, 6.085, 7.273], [6.625, 2.439, 6.477], [8.045, 0.246, 13.812], [7.321, 0.833, 11.219], [8.793, 6.112, 12.639], [2.778, 4.129, 16.931], [9.08, 5.399, 10.05], [4.571, 8.496, 11.145], [2.778, 10.134, 8.493], [0.262, 8.731, 11.392], [1.266, 2.675, 8.383], [3.678, 4.028, 8.695], [6.469, 0.862, 6.998], [5.173, 7.056, 11.569], [8.904, 9.426, 13.674], [4.444, 1.695, 12.183], [7.447, 4.266, 8.258], [7.717, 10.283, 6.941], [4.834, 8.659, 7.706], [3.55, 8.438, 5.414], [6.711, 0.091, 9.92], [1.484, 5.181, 7.103], [7.299, 7.582, 7.691], [1.882, 2.81, 12.143], [7.842, 9.54, 9.415], [5.171, 9.624, 15.162], [5.354, 0.035, 6.073], [6.849, 5.908, 14.391], [2.321, 7.546, 6.036], [5.331, 9.728, 18.293], [10.131, 9.125, 14.647], [3.833, 4.13, 24.318], [6.278, 7.625, 24.366], [7.959, 0.642, 20.711], [6.598, 5.873, 22.554], [7.715, 0.625, 22.834], [10.528, 7.647, 20.507], [3.877, 5.87, 22.358], [0.325, 9.365, 18.655], [5.201, 7.691, 20.198], [9.132, 9.372, 22.357], [7.715, 4.124, 22.84], [9.086, 7.625, 24.315], [3.832, 0.626, 24.309], [2.466, 7.622, 22.836], [6.273, 0.62, 24.359], [1.514, 7.664, 19.072], [7.908, 2.362, 18.76], [10.343, 4.163, 20.375], [9.342, 9.327, 20.231], [7.973, 5.675, 18.674], [9.08, 0.627, 24.31], [2.856, 2.169, 18.68], [4.151, 9.416, 20.254], [10.38, 5.873, 23.943], [2.738, 7.694, 20.72], [2.466, 4.124, 22.84], [5.131, 9.371, 23.938], [6.597, 2.375, 22.552], [1.352, 9.374, 22.556], [9.37, 2.368, 20.228], [4.841, 4.717, 12.564], [6.277, 4.12, 24.37], [8.017, 7.628, 20.616], [9.125, 2.378, 22.358], [5.129, 5.871, 23.946], [2.463, 0.625, 22.838], [3.876, 2.381, 22.359], [9.357, 5.942, 20.165], [7.718, 7.622, 22.839], [4.092, 2.379, 20.292], [1.347, 5.872, 22.549], [3.442, 3.294, 14.513], [5.54, 1.896, 15.419], [7.985, 9.565, 18.703], [1.38, 0.588, 19.136], [9.084, 4.13, 24.316], [3.879, 9.37, 22.353], [1.346, 2.373, 22.548], [2.715, 0.634, 20.722], [5.291, 4.065, 20.497], [2.879, 5.964, 18.849], [2.782, 4.066, 20.683], [3.938, 9.228, 16.755], [2.669, 6.314, 12.434], [10.379, 9.372, 23.945], [4.194, 5.853, 20.327], [1.028, 7.621, 24.366], [1.022, 0.625, 24.367], [5.128, 2.373, 23.944], [5.253, 4.151, 16.574], [1.027, 4.121, 24.366], [7.9, 4.086, 20.715], [3.836, 7.624, 24.308], [6.747, 0.648, 19.075], [10.377, 2.374, 23.942], [6.751, 4.087, 19.079], [0.26, 6.152, 18.507], [3.969, 5.877, 17.039], [6.602, 9.372, 22.546], [9.126, 5.875, 22.357], [2.457, 0.529, 13.38], [0.666, 7.493, 15.655], [9.442, 9.284, 12.113], [5.359, 5.646, 18.581], [1.32, 5.557, 14.732], [5.294, 7.581, 14.304], [2.547, 7.583, 17.054], [5.179, 7.514, 16.674], [6.726, 7.636, 18.568], [2.834, 9.472, 18.714], [9.257, 6.473, 15.318], [2.692, 8.708, 14.806], [4.051, 2.492, 16.703], [5.287, 0.624, 20.495], [5.906, 0.595, 13.634], [0.221, 2.162, 18.662], [9.754, 2.171, 11.844], [5.925, 3.93, 14.335], [1.399, 4.124, 18.803], [10.481, 0.568, 20.575], [3.233, 0.693, 16.527], [2.701, 4.848, 13.542], [5.414, 2.336, 18.549]]}, "run_times": ["melt and quench of 2 cells with the learned potential PET-MAD, 64 runs (167 atoms): 3,577 to 6,317 s each on 4 vCPUs (AMD EPYC, Intel Xeon).", "r²SCAN relaxation in VASP, 128 runs (167 atoms): 1,064 to 16,756 s each on 16 vCPUs (AMD EPYC, Intel Xeon).", "HSE06 single point in VASP, 4 runs (167 atoms): 1,799 to 2,546 s each on 16 vCPUs (AMD EPYC)."]}